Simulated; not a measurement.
{"material": "amorphous SiO₂/largely crystalline HfO₂ with an oxide layer of 50% Cs and 50% Te", "family": "dipole layers between amorphous silica and largely crystalline hafnia", "design": {"dopant": "Te", "codopant": "Cs", "share": 50}, "added_cations_1e14_per_cm2": {"Cs": 3.63, "Te": 3.63}, "method": "Learned potentials made this structure. NEP89 quenched the two films, and PET-MAD relaxed them, and then, with every mass set to 25 u, melted the middle of the stack at 5000 K, held it at 3200 K for 4.5 ps, cooled it to 1400 K in 9 ps and then to 100 K, and relaxed it. r²SCAN at 500 eV (PAW, Γ point, dipole correction) then relaxed it for up to 12 steps, towards 0.12 eV/Å. Atoms tagged 0 stayed where the potentials put them, and those tagged 2 moved as one body. The undoped stacks' and crystalline oxides' values were calculated beforehand in the DFT code, with the same PAW files. A threshold shift is the vacuum step of a blank, which is the same stack with a layer of HfO₂, less this stack's.", "check_against_measurements": "This method missed its check: for six elements, differences between mean shifts were 0.32 V off, where 0.25 was allowed and predicting no change gives 0.44. That supports a large change's direction, and not its size. The other quantities are unchecked. No measured shift was compared for Cs. No measured shift was compared for Te.", "limits": "There is no silicon channel, gate metal or fixed charge, and the layer was put at the interface by hand. The potentials have no explicit long-range electrostatics. PET-MAD's energies favour large dipoles more than r²SCAN's do, so it probably exaggerates differences between layers. The slab's free faces can set its gap. The melt's height is fixed by an assumed volume for each oxide, which the added thickness mostly repeats.", "note": "This is one small glass. Its step scatters from glass to glass by 0.6 to 1.2 V, depending on the layer, so only the mean of many is a prediction. A state's shares are as the DFT code divides it among the atoms, and another division would give other shares.", "zero_of_the_shifts": "The blank only adds HfO₂ to HfO₂, which should shift nothing, yet its vacuum step lies 0.26 ± 0.05 V from that of the stack with no layer, for an unknown cause. So the zero of these shifts is unsure by about that much, and those from the blank were mostly more negative than the measured ones.", "threshold_shift_of_all_cells_V": {"mean": -1.445, "standard_error": 0.093, "cells": 127, "mean_from_the_stack_with_no_layer": -1.183}, "r2SCAN": {"vacuum_step_hafnia_less_silica_eV": 0.885, "slab_gap_eV": 2.774, "highest_filled_state_shares": {"O": 0.94, "Si": 0.0, "Hf": 0.05, "Cs": 0.0, "Te": 0.01}, "lowest_empty_state_shares": {"O": 0.55, "Si": 0.25, "Hf": 0.01, "Cs": 0.05, "Te": 0.14}, "threshold_shift_V": -1.432, "largest_force_left_eV_per_angstrom": 0.087, "dopants": {"Cs": {"effective_coordination_number": 5.17, "oxygen_bond_angstrom": 3.081, "share_of_its_oxygens_on_Si": 0.41, "share_of_its_oxygens_on_Hf": 0.47}, "Te": {"effective_coordination_number": 3.2, "oxygen_bond_angstrom": 1.906, "share_of_its_oxygens_on_Si": 0.0, "share_of_its_oxygens_on_Hf": 0.77}}, "Si_O_Si_bridges": 47, "oxygens_on_one_Si": 2, "O_O_bonds": 0}, "structure_from_the_learned_potentials": {"cell_angstrom": [10.5, 10.5, 30.0], "elements": "O O Si Si O O O O O Si O O O Si Si Si O O Si O Si O O Si O Si O Si O O O O O O O Si Si O Si O Si Si Si O O O Si Si O Si O O O O Si O O Si O O O O O O Si O O O O O Si O Hf O O O O Hf Hf Hf O O O O O Hf O Hf O Hf O O O O Hf Hf O O Hf O O O Hf Hf Hf O O O O Hf O O Hf O O Hf Hf O O O O O O O O Hf O Hf O O O O Hf O O O Hf Hf O Hf O O Hf O O Cs Cs Te O Te Cs O O Te Cs Te O O O O O O", "tags": "010111000101001111101011001110110110000000100001010000011011101101010011221212221111212121112222121211121222112221121122122111121112122122211212111111111111111111", "positions_angstrom": [[4.548, 9.423, 6.09], [9.862, 3.429, 9.203], [1.286, 8.733, 8.699], [0.707, 2.562, 9.529], [4.142, 1.895, 12.963], [3.36, 0.705, 10.19], [8.358, 1.677, 8.26], [8.595, 7.397, 7.554], [8.01, 4.345, 7.365], [4.344, 6.441, 10.087], [7.079, 8.586, 5.6], [0.829, 1.531, 10.78], [4.397, 6.359, 8.477], [4.321, 5.8, 6.98], [5.606, 8.894, 11.361], [3.727, 0.282, 13.124], [8.881, 8.401, 10.022], [7.838, 3.828, 10.824], [9.092, 4.987, 10.995], [0.946, 1.65, 8.242], [9.362, 7.282, 8.981], [2.76, 8.645, 8.012], [5.907, 1.413, 9.472], [4.216, 3.284, 12.128], [8.089, 6.135, 5.374], [7.242, 4.876, 6.021], [6.599, 9.672, 10.323], [4.354, 1.807, 9.546], [4.87, 9.918, 12.384], [6.336, 0.711, 5.118], [4.48, 7.949, 10.673], [2.855, 5.945, 10.626], [6.229, 2.314, 7.158], [2.489, 5.447, 15.346], [2.754, 4.056, 12.319], [0.662, 1.818, 6.631], [0.393, 9.435, 6.024], [3.767, 2.085, 8.092], [6.037, 2.273, 5.56], [2.039, 2.406, 6.056], [8.977, 3.139, 7.829], [6.831, 1.205, 8.158], [1.921, 0.31, 10.849], [0.237, 0.528, 5.725], [6.647, 10.227, 7.537], [4.456, 2.57, 5.419], [3.451, 2.866, 6.675], [7.963, 9.143, 11.142], [1.895, 8.942, 5.582], [1.866, 4.717, 11.061], [9.952, 2.892, 6.546], [6.951, 3.549, 5.048], [3.434, 4.455, 6.957], [9.718, 8.455, 5.431], [8.378, 7.651, 5.966], [4.355, 3.088, 10.539], [1.817, 3.711, 9.799], [3.227, 8.516, 6.438], [8.747, 10.086, 12.1], [0.23, 4.913, 11.477], [2.27, 0.058, 12.411], [3.613, 6.975, 6.11], [5.639, 4.03, 12.571], [5.673, 5.656, 10.647], [6.135, 9.835, 6.04], [9.008, 5.865, 9.659], [0.512, 7.299, 8.876], [6.882, 8.138, 12.073], [0.296, 9.447, 7.637], [5.799, 5.492, 6.414], [6.716, 4.829, 11.576], [1.376, 9.493, 10.114], [1.41, 0.162, 23.422], [5.245, 8.916, 22.943], [3.709, 5.542, 19.147], [0.042, 0.165, 24.895], [0.922, 8.829, 19.288], [9.247, 1.911, 24.522], [1.409, 7.162, 23.421], [9.247, 8.91, 24.525], [2.395, 10.369, 17.298], [4.182, 7.603, 14.736], [3.422, 9.217, 19.823], [1.132, 7.162, 21.327], [5.29, 7.165, 24.901], [3.428, 9.119, 16.199], [8.102, 0.161, 24.95], [5.069, 5.406, 20.81], [2.522, 1.912, 23.138], [10.252, 5.395, 20.815], [7.648, 7.771, 17.268], [3.872, 3.756, 20.948], [0.042, 7.164, 24.895], [8.102, 3.662, 24.949], [3.994, 8.91, 24.526], [6.658, 7.162, 23.427], [6.425, 3.716, 21.297], [10.494, 5.417, 22.938], [2.093, 0.16, 19.273], [7.77, 1.912, 23.139], [3.597, 10.477, 14.668], [9.112, 0.228, 21.221], [7.619, 3.723, 19.405], [1.409, 3.662, 23.421], [5.061, 8.802, 20.879], [8.101, 7.161, 24.952], [5.29, 0.164, 24.9], [7.771, 5.413, 23.138], [1.204, 5.463, 19.395], [5.151, 2.037, 20.723], [7.772, 8.911, 23.139], [5.29, 3.664, 24.901], [3.994, 5.411, 24.527], [8.93, 5.479, 19.191], [1.13, 3.64, 21.27], [3.995, 1.91, 24.528], [10.03, 9.005, 20.822], [9.118, 7.124, 21.103], [10.495, 8.916, 22.938], [5.244, 5.416, 22.944], [6.424, 7.146, 21.288], [0.042, 3.663, 24.893], [2.849, 3.662, 24.949], [3.449, 1.64, 19.677], [8.828, 1.775, 19.048], [10.156, 1.827, 20.824], [3.854, 7.08, 21.087], [6.659, 0.161, 23.427], [5.854, 0.152, 21.18], [6.392, 5.4, 19.273], [2.897, 7.28, 17.477], [2.85, 0.161, 24.95], [2.336, 7.291, 19.729], [10.494, 1.916, 22.936], [2.523, 8.912, 23.135], [0.981, 2.002, 19.172], [9.246, 5.412, 24.523], [6.658, 3.662, 23.427], [5.243, 1.917, 22.943], [2.349, 3.582, 19.615], [1.171, 0.204, 21.198], [2.849, 7.161, 24.948], [7.722, 7.07, 19.595], [2.522, 5.412, 23.137], [8.147, 3.559, 17.267], [7.324, 1.546, 13.558], [10.257, 6.03, 16.818], [6.928, 9.424, 17.821], [9.092, 3.61, 20.876], [3.711, 5.523, 17.164], [8.697, 8.519, 14.509], [1.619, 8.221, 15.098], [6.149, 2.403, 19.11], [9.275, 2.046, 17.225], [1.894, 2.292, 15.284], [2.561, 6.924, 14.132], [8.063, 5.662, 12.181], [8.37, 0.745, 16.253], [5.981, 8.364, 19.142], [8.561, 8.892, 19.387], [5.312, 9.34, 16.721], [2.607, 4.004, 17.5]]}, "structure_after_r2SCAN": {"cell_angstrom": [10.5, 10.5, 30.0], "elements": "O O Si Si O O O O O Si O O O Si Si Si O O Si O Si O O Si O Si O Si O O O O O O O Si Si O Si O Si Si Si O O O Si Si O Si O O O O Si O O Si O O O O O O Si O O O O O Si O Hf O O O O Hf Hf Hf O O O O O Hf O Hf O Hf O O O O Hf Hf O O Hf O O O Hf Hf Hf O O O O Hf O O Hf O O Hf Hf O O O O O O O O Hf O Hf O O O O Hf O O O Hf Hf O Hf O O Hf O O Cs Cs Te O Te Cs O O Te Cs Te O O O O O O", "tags": "010111000101001111101011001110110110000000100001010000011011101101010011221212221111212121112222121211121222112221121122122111121112122122211212111111111111111111", "positions_angstrom": [[4.548, 9.423, 6.09], [9.871, 3.427, 9.192], [1.286, 8.733, 8.699], [0.716, 2.562, 9.533], [4.169, 1.872, 12.944], [3.361, 0.692, 10.175], [8.358, 1.677, 8.26], [8.595, 7.397, 7.554], [8.01, 4.345, 7.365], [4.378, 6.425, 10.093], [7.079, 8.586, 5.6], [0.852, 1.532, 10.779], [4.397, 6.359, 8.477], [4.321, 5.8, 6.98], [5.654, 8.886, 11.392], [3.748, 0.263, 13.149], [8.895, 8.423, 10.018], [7.852, 3.813, 10.792], [9.102, 4.976, 10.99], [0.946, 1.65, 8.242], [9.362, 7.29, 8.992], [2.76, 8.645, 8.012], [5.904, 1.403, 9.462], [4.226, 3.264, 12.128], [8.089, 6.135, 5.374], [7.242, 4.876, 6.021], [6.627, 9.694, 10.355], [4.352, 1.799, 9.548], [4.88, 9.889, 12.395], [6.336, 0.711, 5.118], [4.55, 7.924, 10.683], [2.886, 5.932, 10.619], [6.229, 2.314, 7.158], [2.679, 5.479, 15.423], [2.763, 4.028, 12.3], [0.662, 1.818, 6.631], [0.393, 9.435, 6.024], [3.767, 2.085, 8.092], [6.037, 2.273, 5.56], [2.039, 2.406, 6.056], [8.977, 3.139, 7.829], [6.831, 1.205, 8.158], [1.936, 0.303, 10.865], [0.237, 0.528, 5.725], [6.647, 10.227, 7.537], [4.456, 2.57, 5.419], [3.451, 2.866, 6.675], [8.004, 9.172, 11.165], [1.895, 8.942, 5.582], [1.887, 4.708, 11.053], [9.952, 2.892, 6.546], [6.951, 3.549, 5.048], [3.434, 4.455, 6.957], [9.718, 8.455, 5.431], [8.378, 7.651, 5.966], [4.366, 3.079, 10.533], [1.827, 3.71, 9.78], [3.227, 8.516, 6.438], [8.805, 10.144, 12.074], [0.242, 4.898, 11.453], [2.295, 0.037, 12.416], [3.613, 6.975, 6.11], [5.645, 4.022, 12.563], [5.708, 5.624, 10.618], [6.135, 9.835, 6.04], [9.012, 5.873, 9.665], [0.512, 7.299, 8.876], [6.955, 8.158, 12.088], [0.296, 9.447, 7.637], [5.799, 5.492, 6.414], [6.734, 4.798, 11.571], [1.381, 9.492, 10.111], [1.437, 0.25, 23.512], [5.272, 9.004, 23.032], [3.843, 5.754, 19.235], [0.068, 0.254, 24.984], [1.023, 8.904, 19.359], [9.274, 2.0, 24.612], [1.436, 7.25, 23.51], [9.274, 8.998, 24.614], [2.479, 10.428, 17.353], [4.328, 7.647, 14.807], [3.524, 9.304, 19.893], [1.181, 7.26, 21.4], [5.317, 7.253, 24.99], [3.529, 9.161, 16.301], [8.129, 0.25, 25.04], [5.143, 5.51, 20.912], [2.549, 2.0, 23.228], [10.33, 5.469, 20.902], [7.719, 7.842, 17.239], [3.94, 3.859, 20.996], [0.069, 7.253, 24.985], [8.129, 3.751, 25.039], [4.021, 8.999, 24.616], [6.685, 7.25, 23.517], [6.48, 3.812, 21.374], [10.522, 5.506, 23.027], [2.176, 0.223, 19.354], [7.797, 2.0, 23.228], [3.647, 10.485, 14.692], [9.166, 0.296, 21.24], [7.682, 3.802, 19.494], [1.436, 3.75, 23.511], [5.151, 8.897, 20.966], [8.128, 7.249, 25.041], [5.317, 0.252, 24.989], [7.798, 5.501, 23.227], [1.315, 5.534, 19.5], [5.224, 2.121, 20.813], [7.799, 9.0, 23.228], [5.317, 3.752, 24.991], [4.021, 5.5, 24.617], [9.033, 5.559, 19.269], [1.182, 3.712, 21.352], [4.022, 1.999, 24.617], [10.113, 9.082, 20.894], [9.174, 7.206, 21.19], [10.522, 9.004, 23.028], [5.271, 5.505, 23.033], [6.487, 7.238, 21.361], [0.068, 3.752, 24.983], [2.876, 3.751, 25.039], [3.525, 1.699, 19.788], [8.933, 1.897, 19.069], [10.215, 1.898, 20.902], [3.922, 7.192, 21.223], [6.686, 0.249, 23.517], [5.921, 0.241, 21.276], [6.478, 5.486, 19.36], [3.004, 7.364, 17.516], [2.877, 0.25, 25.039], [2.433, 7.386, 19.847], [10.522, 2.005, 23.026], [2.55, 9.0, 23.224], [1.069, 2.07, 19.239], [9.273, 5.5, 24.613], [6.685, 3.751, 23.517], [5.27, 2.006, 23.033], [2.413, 3.626, 19.718], [1.221, 0.275, 21.259], [2.876, 7.25, 25.038], [7.812, 7.135, 19.693], [2.549, 5.5, 23.226], [8.193, 3.69, 17.32], [7.367, 1.58, 13.677], [10.4, 6.155, 16.925], [7.066, 9.471, 17.864], [9.151, 3.682, 20.957], [3.88, 5.63, 17.298], [9.174, 8.798, 14.622], [1.742, 8.219, 15.113], [6.232, 2.468, 19.198], [9.404, 2.259, 17.28], [2.168, 2.357, 15.535], [2.738, 6.929, 14.206], [8.075, 5.622, 12.182], [8.607, 0.951, 16.242], [6.114, 8.489, 19.212], [8.693, 8.93, 19.371], [5.388, 9.427, 16.821], [2.796, 4.11, 17.644]]}, "run_times": ["melt and quench of 2 cells with the learned potential PET-MAD, 64 runs (162 atoms): 2,031 to 5,428 s each on 4 vCPUs (AMD EPYC, Intel Xeon).", "r²SCAN relaxation, 127 runs (162 atoms): 138 to 1,164 s each on 16 vCPUs (AMD EPYC, Intel Xeon).", "HSE06 single point, 4 runs (162 atoms): 661 to 1,314 s each on 16 vCPUs (AMD EPYC, Intel Xeon)."]}